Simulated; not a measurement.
{"reaction": "[TeO(OH)₅]⁻ + HF ⇌ [TeOF(OH)₄]⁻ + H₂O", "what": "Exchange of hydroxide, oxide or water for HF, to give Te(VI) with 1 × fluoride, at a net charge of −1", "ligand": {"name": "fluoride", "as_a_neutral_molecule": "HF", "SMILES_without_its_movable_protons,_and_with_its_donors_numbered": "[F-:1]"}, "about": "An equilibrium in water at 25 °C and infinite dilution, of the sort that decides what wet etches, cleans and polishes dissolve and keep in solution. A complex here has one central atom, and is given in its lowest form found, with whatever number of bound waters that has. Ions and ligands are crossed to fill series, so many of these species would really precipitate, polymerise or react further, or form too slowly to be seen, and none of that is considered.", "series": ["Exchange of hydroxide, oxide or water for HF, to give M(VI) with 1 × fluoride, at a net charge of −1", "Exchange of hydroxide, oxide or water for L, with a charge of 0, to give Te(VI) with 1 × L, at a net charge of −1", "Exchange of hydroxide, oxide or water for HF, to give Te(VI) with n × fluoride, at a net charge of −1", "Exchange of hydroxide, oxide or water for HF, to give Te(VI) with 1 × fluoride, at a net charge of q"], "method": {"solvent": "There are two models of the water, both inside a continuum. The fuller one gives each solute 12 explicit outer waters, beyond any that are bound to its centre. The other has no outer waters. The continuum has no hydrogen bonds, and hydrates small or highly charged ions too weakly, so without outer waters a reaction that neutralises charge is often too favourable by many powers of ten.", "structures": "The learned potential OrbMol-v2, with a cheap continuum and corrections from DFT, searched the number of bound waters, the donors, the protons' places, the shape and the conformation. The lowest forms were then relaxed in B3LYP-D4 by PySCF, in C-PCM water with SMD's radii, with def2-SVP on H to F, def2-TZVP on heavier atoms (less the main groups' f functions), and diffuse functions on N, chalcogens and halogens. They were ranked by their free energy in ωB97M-V, the main method, less 8 kJ/mol for each bound water, which is our estimate of its gain from outer waters. The lowest was given outer waters, as were any close second and any likely form with one or two more bound waters, which may last only among outer ones. The lowest of those was then taken, by that method and the potential's vibrations, or by DFT's own where those were in doubt. It's used in every method. The model with no outer waters uses the form from which that cluster was begun, which needn't be its own lowest. Except under its clusters, a species is described below as it is with no outer waters.", "outer_waters": "The learned potential searched about 250 arrangements of the outer waters on that form, and B3LYP-D4 relaxed the whole of the likeliest cluster in which the solute keeps its protons and ligands. Its vibrations are from one-sided differences of DFT's forces, less the potential's estimate of their anharmonic error. A solute X has the chemical potential of X(H₂O)₁₂, less that of (H₂O)₁₂ at a twelfth of the liquid's concentration. One minimum so stands for the liquid's many arrangements. Bound waters may come off as it relaxes, which leaves more than 12 outer ones, and those further ones are subtracted at water's own chemical potential. The solute's conformation isn't searched again among the waters, so it may keep an inner hydrogen bond that they would really open. A free ligand, or an ion with only water's ligands, usually has the mean of two or three independent searches. Any CCSD(T) value with outer waters is ωB97M-V's, plus what CCSD(T) changes in the reaction without them, in which each proton is for this counted as H₃O⁺ less H₂O. There is none if a species has another form among the waters.", "free_energies": "All methods share the terms for nuclear motion: a rigid rotor with B3LYP-D4's unscaled harmonic vibrations, from differences of its forces, with Grimme's free-rotor entropy for modes under about 100 cm⁻¹. Small imaginary wavenumbers, which waters' nearly free turns often give, count as real. The terms include the spin's multiplicity and the symmetry number, which for a complex and its clusters is that of its donors on the nearest ideal polyhedron, halved if it's chiral and its ligand isn't. A linear complex has the whole molecule's, if that is larger. Other forms, conformers and orbital degeneracy aren't counted. Solutes are at 1 mol/L, and water is the pure liquid.", "energies": "Final energies are single points by PySCF, in the def2-TZVPD basis with density fitting, in SMD's continuum of water at 25 °C, with SMD18's radii for Br and I and at least 2 Å for each metal. Elements past Kr have def2's scalar-relativistic core potentials, and there is no other relativity, no spin–orbit coupling and no counterpoise correction. The second continuum is C-PCM, with 1.2 times the van der Waals radii (1.32 Å for H, and at least 2.4 Å for metals) and no surface tensions. The values in a vacuum are on the same structures. There most ions with two or more negative charges don't bind their last electrons, which only the basis holds in. CCSD(T) is a composite estimate of its basis limit in a vacuum, with ωB97M-V's solvation energy added: Hartree–Fock in quadruple zeta, MP2's correlation extrapolated from triple and quadruple zeta (both by PySCF), and Psi4's DLPNO-CCSD(T) less its local MP2 in triple zeta, with its normal cut-offs, but for a tight one on pairs and looser ones on triples. The bases are jun-cc-pV(n+d)Z for H, B to F and Al to Cl, cc-pwCVnZ for the d block, and aug-cc-pwCVnZ less its highest diffuse shell for the heavier p block, with core potentials from Cu on. The d block's outer cores and the heavier p block's d shells are correlated, and other cores are frozen. On 14 small reactions of ours, the local approximation was 0.014 eV (0.6% of their mean size) from canonical CCSD(T) on average, and at most 0.04 eV (3%), and bound every complex a little too weakly.", "water": "With outer waters, a water molecule's chemical potential is the step from (H₂O)₁₂ to (H₂O)₁₃, by the means of about 16 searches of each. Without them, it's that of one molecule in the continuum, at 55.34 mol/L.", "properties": "Charges, spins and Wiberg's bond orders are of ωB97M-V's orbitals in SMD, in intrinsic atomic orbitals that are built on the free atoms' Hartree–Fock orbitals. The frontier levels are that calculation's too, where the lowest empty one is often a diffuse state, and the dipole is about the centre of mass.", "tests": "Of 464 species that were searched again with twice the starts, 13 came out over 14 kJ/mol lower with outer waters, which is 2.5 powers of ten in a constant, and 13 as much higher. The largest fall was 25 kJ/mol. Of 925 searches of outer waters on ions that had several, 1 ended over 25 kJ/mol above their middle one, or the lower of two. Such a stray is left out, but wouldn't be noticed in a complex with a ligand, which nearly always has only one. In 189 reactions with no outer waters, ωB97M-V/def2-QZVPPD was 2.9 kJ/mol from the main method on average (4.2% of their free energies' mean size). In 189 reactions with no outer waters, ωB97M-V by Psi4 was 0.9 kJ/mol from the main method on average (1.3% of their free energies' mean size).", "runs": "The runs below include those on rival forms, whose warnings needn't apply to the forms that are used."}, "results": [{"model": "with 12 outer waters", "equation": "[TeO(OH)₅]⁻ + HF ⇌ [TeOF(OH)₄]⁻ + H₂O", "known_error": "We found too few measured constants of this sort to check it. As a rough guide, this is the check of our binding constants. Against 553 binding constants that were measured, or follow from measured constants, ωB97M-V's values with 12 outer waters were 2.5 powers of ten off on average (50% of their mean size), with a mean error of +1.8.", "scatter": "Independent searches of one solute's outer waters scatter by about 6 kJ/mol, which here is a standard deviation of about 1.3 in the value.", "log₁₀ K of exchange": {"ωB97M-V": 1.7, "PBE0-D3(BJ)": 2.0, "r²SCAN-D4": 0.7, "CCSD(T)": 1.3}, "agreement": "The 4 methods agree in sign, and span 1.3, or 76% of ωB97M-V's value. They share the structures and the model of the water, whose errors aren't in that spread."}, {"model": "with no outer waters", "equation": "[TeO(OH)₅]⁻ + HF ⇌ [TeOF(OH)₄]⁻ + H₂O", "known_error": "We found too few measured constants of this sort to check it. As a rough guide, this is the check of our binding constants. Against 553 binding constants that were measured, or follow from measured constants, ωB97M-V's values with no outer waters were 9.3 powers of ten off on average (185% of their mean size), with a mean error of +9.3.", "log₁₀ K of exchange": {"ωB97M-V": 7.3, "PBE0-D3(BJ)": 7.0, "r²SCAN-D4": 7.8, "LC-ωPBE-D3(BJ)": 7.5, "CCSD(T)": 6.9}, "agreement": "The 5 methods agree in sign, and span 0.9, or 12% of ωB97M-V's value. They share the structures and the model of the water, whose errors aren't in that spread.", "in_another_continuum": {"ωB97M-V in C-PCM": 7.4}}], "free_energy's_parts_kJ_per_mol": {"ωB97M-V energy in a vacuum": -74.6, "ωB97M-V SMD solvation": 26.7, "B3LYP-D4 nuclear motion, with spin and symmetry": 6.1, "total with no outer waters": -41.8, "ωB97M-V change to the model with outer waters": 31.9, "total with 12 outer waters": -9.9}, "species": [{"species": "[TeO(OH)₅]⁻", "spin": "singlet", "coordination_number": 6, "shape": "octahedral", "opposite_each_other": ["O and OH", "OH and OH", "OH and OH"], "bonds_to_the_centre": [{"donor": "O", "B3LYP-D4_lengths_Å": [1.851], "ωB97M-V_bond_orders": [0.93]}, {"donor": "OH", "B3LYP-D4_lengths_Å": [1.999, 1.999, 2.008, 2.012, 2.021], "ωB97M-V_bond_orders": [0.56, 0.56, 0.55, 0.54, 0.54]}], "ωB97M-V_charges_e": {"Te": 2.78, "OH, on average": -0.52, "O": -1.17}, "most_positive_proton": {"on": "O", "ωB97M-V_charge_e": 0.404, "B3LYP-D4_bond_length_Å": 0.974}, "ωB97M-V_levels_eV": {"highest filled": -10.301, "lowest empty": -0.011}, "ωB97M-V_dipole_D": 10.99, "ωB97M-V_SMD_solvation_energy_kJ_per_mol": -340.0, "CCSD_T1_diagnostic": 0.016, "B3LYP-D4_zero_point_energy_kJ_per_mol": 181.6, "symmetry_number": 4, "searched": {"relaxations by the learned potential": 264, "constitutions ranked by DFT": 10, "forms that DFT began to relax": 6}, "its_clusters_with_outer_waters": [{"hydrogen_bonds_given_to_the_outer_waters": 5, "hydrogen_bonds_taken_from_them": 8, "ωB97M-V_charge_on_them_e": -0.22, "B3LYP-D4_bonds_to_the_centre_Å": {"O": [1.887], "OH": [1.968, 1.979, 1.999, 2.007, 2.013]}, "ωB97M-V_chemical_potential_less_that_with_no_outer_waters_kJ_per_mol": -8.5}, {"hydrogen_bonds_given_to_the_outer_waters": 5, "hydrogen_bonds_taken_from_them": 8, "ωB97M-V_charge_on_them_e": -0.25, "B3LYP-D4_bonds_to_the_centre_Å": {"O": [1.888], "OH": [1.976, 1.988, 1.989, 1.99, 2.001]}, "ωB97M-V_chemical_potential_less_that_with_no_outer_waters_kJ_per_mol": -16.5}, {"hydrogen_bonds_given_to_the_outer_waters": 4, "hydrogen_bonds_taken_from_them": 7, "ωB97M-V_charge_on_them_e": -0.25, "B3LYP-D4_bonds_to_the_centre_Å": {"O": [1.877], "OH": [1.972, 1.984, 1.988, 2.008, 2.011]}, "ωB97M-V_chemical_potential_less_that_with_no_outer_waters_kJ_per_mol": -9.2}]}, {"species": "HF", "spin": "singlet", "most_positive_proton": {"on": "F", "ωB97M-V_charge_e": 0.511, "B3LYP-D4_bond_length_Å": 0.936}, "ωB97M-V_most_negative_donor's_charge_e": -0.51, "ωB97M-V_levels_eV": {"highest filled": -14.327, "lowest empty": 2.126}, "ωB97M-V_dipole_D": 2.17, "ωB97M-V_SMD_solvation_energy_kJ_per_mol": -17.9, "CCSD_T1_diagnostic": 0.01, "B3LYP-D4_zero_point_energy_kJ_per_mol": 23.4, "symmetry_number": 1, "searched": {"relaxations by the learned potential": 88, "constitutions ranked by DFT": 1, "forms that DFT began to relax": 1}, "its_clusters_with_outer_waters": [{"hydrogen_bonds_given_to_the_outer_waters": 1, "hydrogen_bonds_taken_from_them": 2, "ωB97M-V_charge_on_them_e": 0.17, "ωB97M-V_chemical_potential_less_that_with_no_outer_waters_kJ_per_mol": -12.1}, {"hydrogen_bonds_given_to_the_outer_waters": 1, "hydrogen_bonds_taken_from_them": 1, "ωB97M-V_charge_on_them_e": 0.16, "ωB97M-V_chemical_potential_less_that_with_no_outer_waters_kJ_per_mol": -9.1}, {"hydrogen_bonds_given_to_the_outer_waters": 1, "hydrogen_bonds_taken_from_them": 2, "ωB97M-V_charge_on_them_e": 0.17, "ωB97M-V_chemical_potential_less_that_with_no_outer_waters_kJ_per_mol": -8.6}]}, {"species": "[TeOF(OH)₄]⁻", "spin": "singlet", "coordination_number": 6, "shape": "octahedral", "opposite_each_other": ["F and OH", "O and OH", "OH and OH"], "bonds_to_the_centre": [{"donor": "F", "B3LYP-D4_lengths_Å": [2.004], "ωB97M-V_bond_orders": [0.4]}, {"donor": "O", "B3LYP-D4_lengths_Å": [1.855], "ωB97M-V_bond_orders": [0.94]}, {"donor": "OH", "B3LYP-D4_lengths_Å": [1.975, 1.987, 1.991, 1.997], "ωB97M-V_bond_orders": [0.6, 0.58, 0.56, 0.57]}], "ωB97M-V_charges_e": {"Te": 2.82, "F": -0.66, "OH, on average": -0.5, "O": -1.14}, "most_positive_proton": {"on": "O", "ωB97M-V_charge_e": 0.411, "B3LYP-D4_bond_length_Å": 0.974}, "ωB97M-V_levels_eV": {"highest filled": -10.481, "lowest empty": -0.118}, "ωB97M-V_dipole_D": 3.26, "ωB97M-V_SMD_solvation_energy_kJ_per_mol": -300.4, "CCSD_T1_diagnostic": 0.0157, "B3LYP-D4_zero_point_energy_kJ_per_mol": 152.3, "symmetry_number": 1, "searched": {"relaxations by the learned potential": 264, "constitutions ranked by DFT": 10, "forms that DFT began to relax": 8}, "B3LYP-D4_harmonic_wavenumbers_cm⁻¹": "159 181 186 194 201 220 256 264 270 278 281 304 310 452 522 540 552 572 731 983 986 1010 1051 3736 3737 3742 3747", "B3LYP-D4_atoms_Å": "Te 0.000 0.000 0.000; F 0.366 1.338 1.447; O 0.370 -1.410 1.351; O 1.964 -0.094 -0.191; O -0.058 -1.332 -1.479; O 0.136 1.522 -1.286; O -1.831 0.105 0.277; H -0.757 1.886 -1.421; H 2.248 0.590 -0.823; H -0.993 -1.525 -1.671; H -0.481 -1.657 1.756", "its_clusters_with_outer_waters": [{"hydrogen_bonds_given_to_the_outer_waters": 4, "hydrogen_bonds_taken_from_them": 7, "ωB97M-V_charge_on_them_e": -0.19, "B3LYP-D4_bonds_to_the_centre_Å": {"F": [1.99], "O": [1.885], "OH": [1.945, 1.974, 1.977, 2.002]}, "ωB97M-V_chemical_potential_less_that_with_no_outer_waters_kJ_per_mol": 1.5}], "the_first_cluster's_B3LYP-D4_atoms_Å": "Te 0.000 0.000 0.000; F -0.213 1.784 0.857; O 0.819 -0.600 1.697; O 1.832 0.521 -0.394; O 0.356 -1.728 -0.946; O -0.552 0.859 -1.689; O -1.741 -0.495 0.526; H -1.526 0.739 -1.884; H 2.019 0.633 -1.376; H -0.488 -2.242 -0.978; H 0.101 -0.934 2.302; O 1.913 -3.843 -0.217; H 2.436 -4.164 -0.967; H 1.463 -3.024 -0.537; O 0.614 2.824 -3.177; H 0.116 2.186 -2.612; H 0.102 2.887 -3.997; O -2.176 -2.870 -0.605; H -2.198 -1.980 -0.157; H -2.770 -2.810 -1.368; O -3.858 1.075 0.229; H -3.053 0.515 0.421; H -4.609 0.568 0.569; O 2.883 -2.412 1.982; H 2.206 -1.706 1.867; H 2.709 -3.005 1.220; O 1.718 -3.849 4.091; H 2.152 -3.345 3.364; H 0.807 -4.010 3.763; O -3.146 0.739 -2.378; H -3.568 0.853 -1.489; H -3.413 -0.145 -2.674; O -1.372 -1.488 3.061; H -1.735 -1.224 2.183; H -1.289 -2.469 3.037; O 1.321 -1.595 -3.539; H 0.561 -1.531 -4.137; H 0.928 -1.650 -2.636; O 2.534 0.816 -2.953; H 1.937 1.552 -3.217; H 2.116 -0.003 -3.311; O -0.883 -4.212 3.047; H -0.793 -4.525 2.105; H -1.499 -4.827 3.472; O -0.600 -4.919 0.456; H 0.311 -4.653 0.201; H -1.180 -4.254 0.024"}], "run_times": ["a search by a learned potential (OrbMol-v2, with a cheap continuum), with single points by B3LYP-D4 in C-PCM water in PySCF, 4 runs (2 to 15 atoms): 18 to 118 s each on 8 vCPUs (AMD EPYC).", "relaxation of the likeliest forms by B3LYP-D4 in C-PCM water, in PySCF, 3 runs (11 to 14 atoms): 78 to 285 s each on 8 vCPUs (AMD EPYC, Intel Xeon).", "a search by a learned potential (OrbMol-v2, with a cheap continuum), with single points and forces by B3LYP-D4 in C-PCM water in PySCF, 2 runs (14 to 15 atoms): 101 to 111 s each on 8 vCPUs (AMD EPYC, Intel Xeon).", "relaxation of the likeliest forms by B3LYP-D4 in C-PCM water, in PySCF, 2 runs (2 to 3 atoms): 16 to 17 s each on 4 vCPUs (AMD EPYC).", "vibrations by B3LYP-D4 in C-PCM water, in PySCF, 4 runs (2 to 12 atoms): 5 to 364 s each on 4 vCPUs (AMD EPYC, Intel Xeon).", "def2-TZVPD single points in PySCF, in four functionals in SMD water, and in ωB97M-V also in C-PCM and a vacuum, 8 runs (2 to 12 atoms): 9 to 174 s each on 4 vCPUs (AMD EPYC).", "a search of outer waters by a learned potential (OrbMol-v2, with a cheap continuum), 7 runs (38 to 48 atoms): 374 to 818 s each on 32 vCPUs (AMD EPYC, Intel Xeon).", "relaxation with outer waters by B3LYP-D4 in C-PCM water, in PySCF, 7 runs (38 to 48 atoms): 313 to 1,335 s each on 16 vCPUs (AMD EPYC, Intel Xeon).", "vibrations with outer waters by B3LYP-D4 in C-PCM water, in PySCF, 11 runs (38 to 48 atoms): 856 to 1,812 s each on 32 vCPUs (AMD EPYC, Intel Xeon).", "def2-TZVPD single points in PySCF, in three functionals in SMD water, 4 runs (47 to 48 atoms): 782 to 831 s each on 16 vCPUs (AMD EPYC, Intel Xeon).", "def2-TZVPD single points in PySCF, in three functionals in SMD water, 3 runs (38 atoms): 551 to 857 s each on 8 vCPUs (AMD EPYC, Intel Xeon)."]}